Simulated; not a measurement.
{"formula": "V3Co4Zn", "space_group": "P4/mmm", "property": "magnetic ground state among collinear orders", "method": {"name": "r²SCAN", "program": "dft", "known_error": "On metals of V to Ni other than oxides and halides in our tests, it told rightly whether a magnet has a net moment or is an antiferromagnet in 82 of 96, made strong magnets' net moments 14% too large on average, and gave moments to 13 of 22 that have no magnetic order. Its competing phases and elements may have used any of our builds. Put on one zero, their energies agreed within 0.13 meV per atom in nine of ten, but about one magnetic run in fifty ended in another state."}, "notes": ["The moments are spins alone, and a site's is that within a sphere whose radius is about 0.4 of its atom's shortest bond.", "A label such as V1 counts that element's sites, in the structure's order.", "The polarisation is averaged over about 0.1 eV.", "Moments that are too large can reverse the polarisation's sign, as they do in iron.", "r²SCAN puts the magnetic metals Cr, Fe and Co too low in energy beside many of their compounds, so one that has been made can seem unstable, most of all where that element is among its competing phases.", "In our tests r²SCAN made most magnetic metals' net moments too large, a few by over half. A weak moment can be several times too large, and even a large one may not be real."], "caution": "Some of these results are doubtful; see the notes after them.", "values": {"magnetic_order": "ferromagnetic", "kind_of_order_is_decided_in_this_method": true, "net_moment_μB_per_formula_unit": 4.99, "magnetisation_T": 0.61, "site_moments_μB": {"V1": 0.3, "V2": -0.2, "V3": 0.2, "Co": 1.31, "Zn": -0.04}, "spin_polarisation_at_fermi_level_percent": 95, "list_of_orders": [{"order": "parallel spins", "energy_meV_per_magnetic_atom": 0}, {"order": "spins opposed in none of the Co–V2 pairs at 2.51 Å, all of the Co–Co pairs at 2.79 Å, none at 2.88 Å and none at 2.93 Å (0.3 μB on only half of the V)", "energy_meV_per_magnetic_atom": 17.8}, {"order": "spins opposed in none of the Co–Co pairs at 2.79 Å, none at 2.88 Å and all at 2.93 Å (0.7 μB on only half of the V)", "energy_meV_per_magnetic_atom": 26}]}, "structure": {"cell": {"a": 4.068, "c": 5.72}, "sites": [["V", "1a", 0, 0, 0], ["V", "1b", 0, 0, 0.5], ["V", "1c", 0.5, 0.5, 0], ["Co", "4i", 0, 0.5, 0.2436], ["Zn", "1d", 0.5, 0.5, 0.5]], "relaxed_in": "r²SCAN", "starting_structure": "a calculated one from the Alexandria database"}, "ground_state": {"method": "r²SCAN", "program": "dft", "energy_above_hull_meV_per_atom": 44}, "notes_on_the_results": {"notes": ["By their coarse meshes of k-points, the list's energies can be several meV off.", "This is the lowest state found from 13 collinear starts. The list's distances and energies, per Co, are from rougher runs with fewer k-points, on the structure relaxed from parallel spins. With the two compared states relaxed and with the full k-points, the best other state lies 9.1 meV per Co higher. The best other state turns over less often than the simplest orders do, as with two layers up and two down, or unevenly, as with one spin in four. Against parallel spins, the lowest of the simplest lies at +31 meV per Co with the full k-points. The list leaves out further states, from +30 up."]}}